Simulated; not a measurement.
{"formula": "V5Al", "space_group": "Cmmm", "property": "electric field gradients and quadrupole couplings", "method": {"name": "r²SCAN", "program": "dft", "known_error": "In our tests on 74 crystals, none a known magnet or with a U, 83 quadrupole couplings lay typically 10% from the measured ones, but small ones can be far off, and in four salts with nearly degenerate d orbitals Fe's Mössbauer splittings were mostly 1.6 to 3 times too large."}, "notes": ["The gradients are for atoms at rest. Vzz is the tensor's principal value of largest size. A coupling is the size of eQVzz/h, for the isotope's tabulated quadrupole moment Q (Stone, IAEA, INDC(NDS)-0833, 2021). A site's number counts its element's sites in the structure's order.", "The gradients are those of the magnetic state, whose order, uneven filling of the orbitals or slight distortion can give a site a gradient or an asymmetry that the structure's symmetry forbids. Where it makes a site's atoms differ, the largest is given. An NQR line leaves out the hyperfine field of that order, which would split it.", "The remaining notes are on the crystal's structure and ground state.", "r²SCAN's large moments on V made several metals' volumes over 5% too large in our tests."], "caution": "Some of these results are doubtful; see the notes after them.", "values": {"sites": {"V1": {"Vzz_1e21_V_per_m2": 1.66, "asymmetry": 0.31, "isotope": "51V", "quadrupole_coupling_size_MHz": 2.09, "highest_NQR_line_MHz": 0.444}, "V2": {"Vzz_1e21_V_per_m2": -2.46, "asymmetry": 0.04, "isotope": "51V", "quadrupole_coupling_size_MHz": 3.09, "highest_NQR_line_MHz": 0.662}, "V3": {"Vzz_1e21_V_per_m2": -1.92, "asymmetry": 0.92, "isotope": "51V", "quadrupole_coupling_size_MHz": 2.42, "highest_NQR_line_MHz": 0.471}, "Al": {"Vzz_1e21_V_per_m2": 1.45, "asymmetry": 0.53, "Vzz_axis": "along c", "isotope": "27Al", "quadrupole_coupling_size_MHz": 5.13, "highest_NQR_line_MHz": 1.47}}}, "structure": {"cell": {"a": 4.317, "b": 12.662, "c": 3.062}, "sites": [["V", "2a", 0, 0, 0], ["V", "4i", 0, 0.3234, 0], ["V", "4j", 0, 0.1627, 0.5], ["Al", "2c", 0.5, 0, 0.5]], "relaxed_in": "r²SCAN", "starting_structure": "a calculated one from the Open Quantum Materials Database"}, "ground_state": {"method": "r²SCAN", "program": "dft", "energy_above_hull_meV_per_atom": 32, "magnetic_order": "antiferromagnetic"}, "notes_on_the_results": {"notes": ["By Löwdin's projections, Al's p orbital along the axis of Vzz holds 0.82 electrons, and the two across it 0.99 each on average. These counts move charge from anions to cations, so they compare only between sites with like neighbours, and to about 0.03 electron. In our tests an imbalance of under 0.2 electron followed the gradient poorly.", "At V1, V2 and V3, a coarser mesh of k-points may change the gradient by up to a quarter, or by 0.04 × 10²¹ V/m² where it is small.", "Where the asymmetry is near 1, Vzz's sign and axis say little.", "The remaining notes are on the crystal's structure and ground state.", "Only some starts reach its moments, and DFT often gives such a metal moments that the real one lacks, so this one's may not be real."]}, "run_times": {"this_property": ["r²SCAN single point with electric field gradients, 2 runs (12 atoms, spin-polarised): 29 s (540 k-points) and 57 s (1,125 k-points) on 16 vCPUs (AMD EPYC).", "r²SCAN single point (12 atoms, 540 k-points, spin-polarised): 36 s on 16 vCPUs (AMD EPYC).", "Together these used 33 vCPU-minutes."]}}